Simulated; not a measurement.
{"property": "adsorption energy", "adsorbate": "Hacac", "adsorbate_name": "acetylacetone (enol)", "adsorbate_formula": "C5H8O2", "surface": "bare rutile SnO₂(110)", "series": ["Adsorption of Hacac on bare oxides, changing the oxide", "Adsorption of Hacac on the bare (110) faces of rutile oxides, changing the metal", "Adsorption of Hacac on rutile SnO₂(110), changing how the surface is ended"], "definition": "The energy of the slab with one adsorbate, less those of the relaxed clean slab and the free adsorbate, so that a negative one means binding. It has no zero-point, thermal or spin–orbit term.", "method": "Plane-wave PAW DFT, with a dipole correction and Gaussian smearing of 0.01 eV, extrapolated to none. r²SCAN+rVV10 relaxed the slabs at a cutoff of 570 eV with the Γ point. rev-vdW-DF2, RPBE-D3, HSE06-D3 and ωB97M-V are self-consistent single points on those structures, at 510 eV (570 for ωB97M-V). D3 is the dftd3 library's, with zero damping for RPBE and Becke–Johnson damping for HSE06. The free adsorbate is in a box, at Γ, relaxed from a conformer that the learned potential OrbMol chose. The DFT code's cutoffs are the middle of a smooth edge, and its single points have its search for lower electronic states. The slab's runs have no spin, and that with the adsorbate was tested for a magnetic state.", "slab": "The slab was cut from the bulk crystal, with 4 trilayers, of which the lowest 2 are held. Its back is bare and relaxed. Its cell has 96 O and 48 Sn, and one adsorbate on one side, which is 0.78 per nm².", "search": "The learned potential PET-MAD with D3 and another learned potential proposed poses from 240 starts and 48 further moves. DFT took a few steps in 12 trials, and went on to relax 5. The search was for the whole molecule, and didn't look for its reactions, whose products may lie much lower. Starts were put in contact, so a barrier may lie between the gas and a structure here.", "known_errors": "Against 25 measured energies of small molecules on bare MgO, TiO₂ and ZnO, r²SCAN+rVV10 passed our check. It missed them by 0.12 eV on average (20% of their mean), always binding too strongly, and changes between like cases by 0.08 eV (23%). The other methods' errors in the energies were 9% in rev-vdW-DF2, 17% in RPBE-D3, 24% in HSE06-D3 and 19% in ωB97M-V. In 76 adsorptions of molecules on silicon and, less often, its oxide and nitride, mostly weak ones, the mean differences from our values corrected to CCSD(T) were 8% (0.05 eV) for r²SCAN+rVV10, 10% for rev-vdW-DF2, 12% for ωB97M-V, 15% for RPBE-D3 and 17% for HSE06-D3. In 70 random cases, two searches that were at least as thorough as this one differed by over 0.05 eV in five (by up to 1.2 eV, or about 50%), and in a sixth only one of them found a minimum with the molecule whole. So a lower structure is missed in a few per cent or more. In 25 cases, 1.3 to 2 times the area moved the energy by 0.02 eV on average (1%), and 0.19 at most. In 27 cases on nine crystalline faces, a slab half as thick again moved it by 0.01 eV on average (1%) and 0.08 at most, but on rutile TiO₂(110) the thickness moved it by up to 0.3 eV (12%).", "notes": ["Binding on this face changes with the number of layers. On the bare slab, split water is bound about 0.1 eV (6%) more weakly than with five or six."], "adsorption_energy_eV": {"r²SCAN+rVV10": -2.22, "rev-vdW-DF2": -1.74, "RPBE-D3": -1.45, "HSE06-D3": -2.09, "ωB97M-V": -2.37}, "agreement": "The 5 functionals agree on the sign. They span 0.92 eV, or 41% of r²SCAN+rVV10's value.", "lower_product_from_another_start": {"about": "So in r²SCAN+rVV10 the whole adsorbate is at best metastable. The barrier to this wasn't calculated and may be high, and other products may lie lower.", "binding": "It is split into C5H7O2 (bonded to the surface's Sn) and H (bonded to the surface's O). Within the adsorbate 1 O–H bond opened.", "energy_from_the_same_zero_eV": {"r²SCAN+rVV10": -3.22, "rev-vdW-DF2": -2.56, "RPBE-D3": -2.28, "HSE06-D3": -3.17, "ωB97M-V": -3.47}}, "log10_of_the_desorption_rate_per_s": {"about": "Only an estimate, which takes the binding energy for the barrier. Its prefactor of 1e16 per second is assumed, and could be off by two or three powers of ten. Each 0.1 eV of error in the energy is about another, and r²SCAN+rVV10 mostly binds too strongly, so the true rate is probably higher, and may lie outside the range. A reaction may come first.", "150 °C": {"r²SCAN+rVV10": -10, "range_over_the_functionals": [-12, -1]}, "300 °C": {"r²SCAN+rVV10": -4, "range_over_the_functionals": [-5, 3]}}, "in_r²SCAN+rVV10": {"geometry": {"about": "A bond here is a distance within 0.4 Å of the sum of two covalent radii, or 0.3 Å with H.", "binding": "2 of its O are each bonded to 1 Sn of the surface.", "bonds_to_the_surface": {"adsorbate O (which had bonds to 1 C) to surface Sn (which had bonds to 5 O)": {"ang": [2.19], "bond_index_ICOBI": [0.32]}, "adsorbate O (which had bonds to 1 C and 1 H) to surface Sn (which had bonds to 5 O)": {"ang": [2.42], "bond_index_ICOBI": [0.2]}}, "height_of_its_lowest_O_over_the_outermost_O_ang": 0.71, "its_most_changed_bonds_free_and_adsorbed_ang": {"C–O": [[1.312, 1.349], [1.254, 1.288]], "O–H": [[1.036, 1.011]], "C–C": [[1.501, 1.482], [1.486, 1.472], [1.426, 1.415], [1.376, 1.371]]}, "angles_free_and_adsorbed_deg": {"at its bonded O": [[104.2], [105.6]]}, "largest_move_in_the_slab_but_for_H_ang": {"O": 0.16}, "shortest_distance_to_its_periodic_images_ang": 6.51}, "parts_of_the_energy_eV": {"straining_the_slab": 0.25, "straining_the_adsorbate": 0.17, "joining_the_two_in_those_shapes": -2.64}, "rVV10's_term_within_the_whole_eV": -0.56, "bader_charges_e": {"net_on_the_adsorbate's_atoms": 0.1, "at_its_closest_bonds_before_and_after": {"adsorbate O (which had bonds to 1 C)": [-1.2, -1.25], "adsorbate O (which had bonds to 1 C and 1 H)": [-1.2, -1.21], "surface Sn (which had bonds to 5 O)": [2.53, 2.61]}}, "dipole_of_the_free_adsorbate_debye": 3.12, "shift_of_the_vacuum_level_on_adsorption_eV": -1.43, "other_relaxed_structures": [{"binding": "1 of its C is bonded to 1 O of the surface; 1 of its C is bonded to 1 Sn of the surface; 1 of its O is bonded to 1 Sn of the surface. It donates 1 hydrogen bond.", "closest_bonds": ["adsorbate C (which had bonds to 2 C and 1 O) to surface O (which had bonds to 2 Sn), 1.48 Å", "adsorbate C (which had bonds to 2 C and 1 H) to surface Sn (which had bonds to 5 O), 2.24 Å"], "energy_from_the_same_zero_eV": -2.19}], "structure": {"about": "In Å, from the slab's nearest atom, with z along the outward normal.", "cell_ang": [[11.709, 0.0, 0.0], [4.018, 10.997, 0.0], [0.0, 0.0, 34.0]], "adsorbate": ["C 1.69 -0.63 3.55", "C 0.35 -0.97 3.03", "O -0.21 -0.18 2.18", "C -0.39 -2.06 3.55", "C -1.67 -2.37 3.16", "C -2.47 -3.49 3.66", "O -2.33 -1.55 2.31", "H 2.15 -1.48 4.05", "H 1.56 0.18 4.27", "H 2.35 -0.28 2.76", "H 0.10 -2.72 4.25", "H -3.25 -3.10 4.32", "H -2.96 -4.01 2.84", "H -1.85 -4.20 4.20", "H -1.72 -0.75 2.18"], "nearest_atoms_of_the_slab": ["Sn 0.00 0.00 0.00", "O -2.05 0.11 0.09", "Sn -2.64 -1.84 -0.07", "O 4.51 -0.91 1.47", "O 2.05 -0.10 0.14", "O -3.24 -3.79 0.18", "O -0.73 -4.55 1.45", "O -0.60 -1.97 0.02", "O -3.33 -6.39 1.48", "O 1.87 -2.70 1.45", "O 0.61 1.96 0.16", "Sn 3.23 -1.83 0.26", "Sn -2.02 -5.50 0.27", "O -4.68 -1.74 0.17", "O -4.54 0.90 1.46", "O -1.92 2.73 1.46", "Sn -3.24 1.82 0.27", "Sn 2.62 1.84 -0.13", "Sn -5.26 -3.67 -0.12", "Sn 0.59 -3.66 0.25"]}}, "orbital_levels_from_the_vacuum_eV": {"about": "A thin slab's edges differ from a thick crystal's, and may be those of either face. An empty level within 1.2 eV of the vacuum is left out.", "r²SCAN+rVV10": {"clean_slab_over_the_whole_zone": {"highest_filled": -7.83, "lowest_empty": -6.4}, "free_adsorbate": {"highest_filled": -6.14, "lowest_empty": -2.11}, "with_the_adsorbate_on_the_mesh": {"highest_filled": -6.42, "lowest_empty": -4.93, "shares_of_those_on_the_adsorbate": [0.0, 0.01]}}, "HSE06": {"clean_slab_over_the_whole_zone": {"highest_filled": -8.64, "lowest_empty": -6.22}, "free_adsorbate": {"highest_filled": -6.67, "lowest_empty": -1.78}, "with_the_adsorbate_on_the_mesh": {"highest_filled": -7.22, "lowest_empty": -4.73, "shares_of_those_on_the_adsorbate": [0.0, 0.01]}}}, "runs_below": "They are those on the slab with its adsorbate, and any that ran out of memory. The references' had like inputs, and are left out with their warnings. The first steps were stopped after six on purpose, which the DFT code can call a failure.", "run_times": ["relaxations with a learned potential, and not DFT (159 atoms): 49 s on one shared H100.", "search for poses with the learned potential PET-MAD-S 1.6.0 and D3 (159 atoms): 2,719 s on 16 vCPUs (AMD EPYC).", "r²SCAN+rVV10 first steps from several poses in the DFT code, 4 runs (159 atoms): 331 to 596 s each on 8 vCPUs (AMD EPYC).", "r²SCAN+rVV10 relaxation, 5 runs (159 atoms): 143 to 288 s each on 8 vCPUs (AMD EPYC).", "run in the DFT code that needed more memory, 3 runs: 196 to 340 s each on 8 vCPUs (AMD EPYC, Intel Xeon).", "r²SCAN+rVV10 single point, 3 runs (159 atoms): 179 to 246 s each on 16 vCPUs (AMD EPYC, Intel Xeon).", "rev-vdW-DF2 and RPBE single points, 2 runs (159 atoms): 73 to 83 s each on 8 vCPUs (AMD EPYC).", "HSE06 single point (159 atoms): 19 s on one H200.", "ωB97M-V single point (159 atoms): 32 s on one H100.", "HSE06 single point (159 atoms): 20 s on one H100.", "ωB97M-V single point (159 atoms): 32 s on one H200."]}